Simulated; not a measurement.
{"formula": "C4H4Li2O6", "space_group": "Cc", "property": "second-order optical susceptibility", "method": {"name": "r²SCAN perturbation theory to third order, for the electrons at low frequency with the ions held, on the structure from r²SCAN+rVV10", "program": "The DFT code, with our own scripts for the figures over directions", "known_error": "In our tests on 17 crystals with gaps over 1.5 eV in r²SCAN, a main entry was typically 15% from the one measured with infrared light and at worst 3 times it, in NaNO₂, and small entries were far rougher."}, "notes": ["The response has local fields but no excitons, and keeps r²SCAN's own gap, which is about 5.0 eV on its k-mesh, though a mesh can miss the band edges.", "d is half of χ⁽²⁾, in Voigt's notation with x along a, y along b and z normal to both. Symmetry, and Kleinman's at low frequency, gives the entries that aren't listed, and all change sign in the inverted crystal.", "A powder's d is Kurtz and Perry's root mean square over orientations, which ignores phase matching. The largest d is a size, without its sign.", "Miller's ratio is the powder's d over the cube of the mean linear susceptibility.", "The groups that contain hydrogen are held in one orientation here. In a real crystal such groups often turn or are disordered, which can average their share of the effect away.", "The remaining notes are on the crystal's structure and ground state.", "The gap in r²SCAN+rVV10 is typically 20 to 30% too narrow, by our tests."], "values": {"powder_d_pm_per_V": 0.97, "largest_d_with_pump_and_harmonic_polarised_alike_pm_per_V": 1.99, "light_polarised_for_that_d": "at θ = 56° from z and φ = 0° from x", "d_pm_per_V": {"d11": -1.45, "d13": -0.7, "d33": -0.47, "d31": -0.47, "d12": -0.22, "d32": 0.1}, "refractive_indices_for_light_polarised": {"at θ = 18° from z and φ = 180° from x": 1.5, "along b": 1.567, "at θ = 72° from z and φ = 0° from x": 1.612}, "miller_ratio_pm_per_V": 0.33}, "structure": {"cell": {"a": 9.644, "b": 5.346, "c": 11.136, "beta": 93.75}, "sites": [["Li", "4a", 0, 0.0352, 0], ["Li", "4a", 0.2178, 0.4008, 0.1416], ["H", "4a", 0.1855, 0.084, 0.7068], ["H", "4a", 0.2454, 0.278, 0.4254], ["H", "4a", 0.3162, 0.1074, 0.9201], ["H", "4a", 0.4119, 0.1742, 0.724], ["C", "4a", 0.0331, 0.4762, 0.4408], ["C", "4a", 0.379, 0.0145, 0.2484], ["C", "4a", 0.3874, 0.0341, 0.3875], ["C", "4a", 0.4773, 0.2034, 0.1978], ["O", "4a", 0.0771, 0.2564, 0.4284], ["O", "4a", 0.1003, 0.3506, 0.9946], ["O", "4a", 0.1056, 0.341, 0.7152], ["O", "4a", 0.2436, 0.0694, 0.2016], ["O", "4a", 0.3484, 0.2757, 0.4234], ["O", "4a", 0.4257, 0.392, 0.1439]], "relaxed_in": "r²SCAN+rVV10", "starting_structure": "a measured one from the Crystallography Open Database"}, "ground_state": {"method": "r²SCAN+rVV10", "program": "dft", "energy_above_hull_meV_per_atom": 128, "magnetic_order": "none"}, "run_times": {"this_property": ["r²SCAN DFPT Raman tensors and χ⁽²⁾ with their ground state (32 atoms, 18 k-points, 32-point k-mesh for the density and further k-points of its own for the field's response): 32 s on 16 vCPUs (AMD EPYC)."]}}